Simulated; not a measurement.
{"material": "amorphous Sc₂Zr₂O₇ on monolayer WSe₂", "family": "amorphous insulators on monolayer channels", "design": {"channel": "WSe2", "host": "Sc", "guest": "Zr", "share": 0.5, "nitrogen": 0}, "what": "band alignment of amorphous Sc₂Zr₂O₇ and monolayer WSe₂, as the mean of 16 stacks", "method": "A stack is periodic, with one perfect trigonal prismatic sheet of 12 formula units between the two faces of a film of the insulator. The film was melted and quenched alone by the learned potential PET-MAD, with every mass set to 25 u, and four hydrogens on each face, which extra anions balance (two H₂O in an oxide). Restraints kept it within 21 Å, the anions apart, and each hydrogen on an anion near its face. That potential, with D3's dispersion, laid the sheet on the film and set the stack's height. Then r²SCAN+rVV10 relaxed its atoms for up to about eight steps at Γ, and r²SCAN at one other k-point lined up the sheet and the film's middle by the potentials at their atoms. The insulator's edges are medians over 6 cells of the glass alone, which PET-MAD quenched and r²SCAN relaxed. They are from PBE0 with 1/ε∞ of exact exchange, in one snapshot of PET-MAD's zero-point and 300 K vibrations. The sheet is cut from the 2H crystal, as r²SCAN+rVV10 relaxes that. Its edges are the free sheet's in HSE06, each moved as spin–orbit coupling moves r²SCAN's. The code is our DFT code, but for the crystal, the spin–orbit shifts and the glass's ε∞, which are VASP's. The optical permittivity is from r²SCAN in VASP.", "check_against_measurements": {"summary": "This method failed its check, against 20 barriers for holes by photoemission on MoS₂ and WS₂ of one or more layers. A change of insulator was 1.31 eV off (root mean square), where 0.5 was allowed and predicting no change gives 1.28. The values were 1.0 eV off, and the worst, one each of TiO₂ and ZnO, 2.5 eV. Three changes of channel on silica were 0.95 eV off, against 0.57. Six conduction edges by internal photoemission were from 0.4 eV too low to 1.4 eV too high. These figures are from before hydrogen was tethered to the anions in the melt. The channel's gap, which the barrier for electrons subtracts, is unchecked, as are the density, the permittivity and the bonds.", "properties": {}}, "caveats": ["The barriers rest on the dipoles of the film's faces, which the potential and the assumed amount of hydrogen set, and the standard errors leave that out. The potential feels no long-range field, and nothing keeps a film unpolarised. So a stack's barriers are for the film's middle, between faces whose own can differ by 2 eV. An insulator that is grown on a sheet may meet it quite differently, and its screening of the sheet's gap isn't included.", "A stack has a gap if r²SCAN gives it over 0.3 eV at its one k-point. The others are averaged in, and the mean is unsound if they are the majority.", "By our own rule, a cell is partly crystallised if its cations' strongest Bragg peak is over half a perfect crystal's. Glassy ones have 0.15 to 0.4 of it, and some lie between.", "The hybrid's gaps of these glasses can miss those of real films by about 2 eV either way. Silica's is 9.9 eV against a measured 8.9 (Afanas'ev and Stesmans, 2000).", "The quick quench leaves defects in some films, such as molecules of water, or silicon with under four anions."], "percent_of_stacks_with_a_gap": 100.0, "channel_gap_ev": 1.763, "values": {"electron_barrier_ev": 1.65, "hole_barrier_ev": 2.384, "insulator_gap_ev": 5.797, "density_g_cm3": 4.495, "optical_permittivity": 4.318}, "standard_errors_of_sampling": {"electron_barrier_ev": 0.095, "hole_barrier_ev": 0.078, "insulator_gap_ev": 0.07, "density_g_cm3": 0.036, "optical_permittivity": 0.028}, "standard_deviation_between_stacks_ev": 0.299, "with_the_glass_edges_from": {"r2scan": {"electron_barrier_ev": 1.01, "hole_barrier_ev": 1.525}, "hse06": {"electron_barrier_ev": 1.452, "hole_barrier_ev": 2.215}, "dielectric_dependent_pbe0_at_rest": {"electron_barrier_ev": 1.761, "hole_barrier_ev": 2.521}}, "partly_crystallised_but_counted_with_the_rest": {"stacks": "1 of 16", "cells_of_the_glass": "1 of 6"}, "estimate_for_four_sheets": {"how": "No such stack was calculated. Four free sheets' edges are placed by the potentials at their outermost sheet's atoms, in the monolayer's line-up. They are from a 6×6 k-mesh, which can widen the gap by about 0.1 eV.", "electron_barrier_ev": 1.766, "hole_barrier_ev": 2.441, "channel_gap_ev": 1.59}, "definitions": "The barrier for holes is the channel's valence edge less the insulator's, and that for electrons is the insulator's conduction edge less the channel's. By our own rule, the glass's valence edge passes over one filled level for every 20 anions, which in oxides usually puts it 0.2 to 0.7 eV under the highest, and with nitrogen can put it further. Its conduction edge passes over up to as many empty levels that are spread over fewer than ten atoms.", "run_times": ["r²SCAN and HSE06 on the channel in our DFT code, 2 runs (3 to 12 atoms): 24 to 45 s each on 16 vCPUs (AMD EPYC, Intel Xeon).", "melt, quench and vibrations of the glass with PET-MAD, 6 runs (99 atoms): 992 to 1,340 s each on 4 vCPUs (Intel Xeon).", "r²SCAN relaxation of the glass in our DFT code, 6 runs (99 atoms): 78 to 622 s each on 16 vCPUs (AMD EPYC, Intel Xeon).", "levels of the glass in our DFT code, once with HSE06 and twice with dielectric-dependent PBE0, 6 runs (99 atoms): 232 to 508 s each on 16 vCPUs (AMD EPYC, Intel Xeon).", "melt and quench of the film with PET-MAD, 16 runs (133 atoms): 1,274 to 2,651 s each on 4 vCPUs (AMD EPYC, Intel Xeon).", "relaxation of the sheet on the film with PET-MAD and D3, 16 runs (169 atoms): 392 to 756 s each on 4 vCPUs (AMD EPYC, Intel Xeon).", "r²SCAN+rVV10 relaxation of the stack in our DFT code, 16 runs (169 atoms): 79 to 287 s each on 16 vCPUs (AMD EPYC, Intel Xeon)."]}